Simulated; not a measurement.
{"formula": "Zn4P6N12Te", "space_group": "I-43m", "property": "refractive index and optical absorption", "method": {"name": "r²SCAN by independent particles, moved to HSE06's gap, without excitons, local fields, phonons or spin–orbit coupling", "program": "dft", "known_error": "In our tests on 54 crystals with direct gaps over 1.2 eV, it missed the refractive index measured below the gap by 3% on average, while Abbe numbers were about a quarter too high, and absorption near the edge was often only half the measured."}, "notes": ["Coordinates of k are in the reciprocal axes of the conventional cell.", "The remaining notes are on the crystal's structure and ground state.", "The gap in r²SCAN is typically 20 to 30% too narrow, by our tests.", "With spin–orbit coupling a gap in r²SCAN is usually too narrow, so it needn't be nearer the real one than the gap without."], "caution": "Some of these results are doubtful; see the notes after them.", "structure": {"cell": {"a": 8.3}, "sites": [["Zn", "8c", 0.1804, 0.1804, 0.1804], ["P", "12d", 0.25, 0.5, 0], ["N", "24g", 0.1423, 0.1423, 0.4172], ["Te", "2a", 0, 0, 0]], "relaxed_in": "r²SCAN", "starting_structure": "a guess, made by putting other elements into another crystal's structure, and relaxing or resizing it with learned potentials"}, "values": {"refractive_index_at_long_wavelengths": 2.06, "electronic_permittivity": 4.26, "refractive_index_at_589_nm": 2.11, "abbe_number": 37, "onset_of_direct_absorption_at_1_per_μm_eV": 5.87, "onset_above_band_gap_eV": 0.07, "onset_of_direct_absorption_at_10_per_μm_eV": 5.98, "direct_absorption_at_589_nm_per_μm": 0, "efficiency_of_an_ideal_solar_cell_0.5_μm_thick_by_direct_absorption_percent": 0.0}, "ground_state": {"method": "r²SCAN", "program": "dft", "energy_above_hull_meV_per_atom": 0, "magnetic_order": "none"}, "notes_on_the_results": {"notes": ["Every transition is moved up by 0.83 eV, which makes the least direct gap 5.87 eV, as in HSE06. The band gap in HSE06 is 5.80 eV, and without phonons nothing is absorbed between the two.", "The transition across r²SCAN's least direct gap, at a point near k = (0.06, 0.06, 0), is allowed: its Kane energy 2|p|²/m is 3.04 eV, as a mean over polarisations. Several states lie at each end, and the Kane energy is summed over those at one end. Another strong transition lies only 0.14 eV higher, and isn't counted.", "Up to 13 eV, the mean ε₂, smoothed, has peaks of 5.9 at 6.7 eV, 7.5 at 8.9 eV and 4.0 at 12.0 eV.", "Spin–orbit coupling, which is left out, narrows the least direct gap by 0.15 eV, and may move the onsets by as much.", "The onsets share the error of HSE06's gap. In our tests on crystals other than halides to which it gave 4 to 6 eV, HSE06 missed 14 measured band gaps by 0.4 eV on average, nearly always too narrow, and 28 edges of absorption by as much, either way."]}, "run_times": {"this_property": ["HSE06 single point with band energies (23 atoms, 3×3×3 k-mesh, bands at 6 k-points): 38 s on 16 vCPUs (AMD EPYC).", "r²SCAN single point with independent-particle optics, 2 runs (23 atoms, 4×4×4 k-mesh): 21 s (1 k-point for the optics, 42 empty bands) and 2.8 min (64 empty bands) on 4 vCPUs (AMD EPYC).", "Together these used 23 vCPU-minutes."]}}